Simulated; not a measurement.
{"material": "amorphous SiO₂/largely crystalline HfO₂ with an oxide layer of 50% Be and 50% Y", "family": "dipole layers between amorphous silica and largely crystalline hafnia", "design": {"dopant": "Be", "codopant": "Y", "share": 50}, "added_cations_1e14_per_cm2": {"Be": 3.63, "Y": 3.63}, "method": "Learned potentials made this structure. NEP89 quenched the two films, and PET-MAD relaxed them, and then, with every mass set to 25 u, melted the middle of the stack at 5000 K, held it at 3200 K for 4.5 ps, cooled it to 1400 K in 9 ps and then to 100 K, and relaxed it. r²SCAN at 500 eV (PAW, Γ point, dipole correction) then relaxed it for up to 12 steps, towards 0.12 eV/Å. Atoms tagged 0 stayed where the potentials put them, and those tagged 2 moved as one body. The undoped stacks' and crystalline oxides' values were calculated beforehand in the DFT code, with the same PAW files. A threshold shift is the vacuum step of a blank, which is the same stack with a layer of HfO₂, less this stack's.", "check_against_measurements": "This method missed its check: for six elements, differences between mean shifts were 0.32 V off, where 0.25 was allowed and predicting no change gives 0.44. That supports a large change's direction, and not its size. The other quantities are unchecked. No measured shift was compared for Be. Measured with Y alone, in other stacks: −0.14 V for 0.1 nm of its oxide, and −0.22 V for 0.7 nm (Zheng et al., IEEE Transactions on Electron Devices, 2022).", "limits": "There is no silicon channel, gate metal or fixed charge, and the layer was put at the interface by hand. The potentials have no explicit long-range electrostatics. PET-MAD's energies favour large dipoles more than r²SCAN's do, so it probably exaggerates differences between layers. The slab's free faces can set its gap. The melt's height is fixed by an assumed volume for each oxide, which the added thickness mostly repeats.", "note": "This is one small glass. Its step scatters from glass to glass by 0.6 to 1.2 V, depending on the layer, so only the mean of many is a prediction. A state's shares are as the DFT code divides it among the atoms, and another division would give other shares.", "zero_of_the_shifts": "The blank only adds HfO₂ to HfO₂, which should shift nothing, yet its vacuum step lies 0.26 ± 0.05 V from that of the stack with no layer, for an unknown cause. So the zero of these shifts is unsure by about that much, and those from the blank were mostly more negative than the measured ones. This layer's mean shift is negative from the blank and positive from the stack with no layer, so the calculation doesn't show which way it moves a threshold.", "threshold_shift_of_all_cells_V": {"mean": -0.148, "standard_error": 0.07, "cells": 128, "mean_from_the_stack_with_no_layer": 0.117}, "r2SCAN": {"vacuum_step_hafnia_less_silica_eV": -2.379, "slab_gap_eV": 3.53, "highest_filled_state_shares": {"O": 0.94, "Si": 0.03, "Hf": 0.0, "Be": 0.01, "Y": 0.01}, "lowest_empty_state_shares": {"O": 0.4, "Si": 0.0, "Hf": 0.6, "Be": 0.0, "Y": 0.0}, "threshold_shift_V": 1.01, "largest_force_left_eV_per_angstrom": 0.111, "dopants": {"Be": {"effective_coordination_number": 2.86, "oxygen_bond_angstrom": 1.553, "share_of_its_oxygens_on_Si": 0.7, "share_of_its_oxygens_on_Hf": 0.3}, "Y": {"effective_coordination_number": 4.99, "oxygen_bond_angstrom": 2.267, "share_of_its_oxygens_on_Si": 0.61, "share_of_its_oxygens_on_Hf": 0.5}}, "Si_O_Si_bridges": 39, "oxygens_on_one_Si": 18, "O_O_bonds": 0}, "structure_from_the_learned_potentials": {"cell_angstrom": [10.5, 10.5, 28.0], "elements": "O O Si O O O O Si Si O O Si O O O Si O O Si Si Si O O Si O O O Si O O Si Si O O O O O Si Si O O O Si Si O O Si O O Si O O O O O O O O O Si O Si Si O O O O Si Si O O Si Hf O O O Hf Hf O O O Hf O Hf O Hf Hf O O Hf Hf O O O O Hf O O O O Hf Hf O Hf Hf O O O O O O O O O Hf Hf Hf Hf O O O O O Hf O O Hf O O O O Hf O O O Hf Hf O O O Hf O O O O O O Be Be Be O Be O Y Y Y O O O Y O O", "tags": "100010111010110001101101111100110011101101010001000101011110010100001000112212121111212222222122211212122112112211121222122111111112122211221221111111111111111111", "positions_angstrom": [[1.87, 0.3, 10.466], [0.514, 7.755, 7.815], [7.578, 5.099, 5.854], [5.448, 2.96, 7.208], [0.523, 2.107, 12.011], [6.96, 9.418, 5.636], [6.147, 6.304, 9.689], [1.644, 3.247, 12.334], [2.922, 9.654, 9.875], [1.35, 4.02, 5.269], [1.795, 0.038, 12.995], [0.034, 3.964, 6.254], [9.87, 0.02, 11.226], [2.484, 6.207, 15.277], [3.249, 5.728, 5.5], [6.077, 6.374, 8.107], [7.47, 6.648, 5.28], [9.438, 5.571, 12.222], [0.876, 0.548, 11.719], [3.808, 7.034, 6.264], [5.608, 1.519, 11.788], [5.432, 3.122, 11.895], [5.039, 7.69, 5.435], [9.527, 1.49, 15.351], [10.295, 7.936, 12.003], [5.358, 7.893, 11.782], [6.576, 0.876, 12.929], [3.004, 4.83, 10.127], [6.71, 7.757, 7.54], [0.316, 5.029, 7.445], [5.26, 0.63, 8.992], [3.184, 0.895, 13.218], [4.504, 6.445, 7.638], [2.979, 3.756, 7.341], [8.123, 7.455, 14.045], [2.842, 8.342, 10.756], [10.259, 5.958, 15.266], [4.164, 3.02, 8.165], [6.412, 6.871, 11.187], [4.601, 4.609, 13.811], [4.05, 3.232, 5.017], [2.013, 5.818, 9.252], [5.555, 2.891, 5.602], [3.28, 7.619, 14.786], [9.461, 0.794, 8.448], [3.743, 1.508, 8.573], [9.966, 0.881, 6.918], [4.543, 9.829, 9.57], [0.534, 10.145, 6.606], [2.902, 4.169, 5.749], [2.411, 9.718, 8.345], [2.118, 3.673, 10.825], [6.595, 4.036, 5.089], [4.26, 4.069, 9.382], [0.008, 2.388, 6.641], [6.443, 5.511, 12.14], [3.887, 5.45, 11.392], [3.233, 3.474, 17.062], [4.146, 0.501, 14.464], [0.559, 6.25, 8.456], [9.084, 4.483, 5.688], [5.049, 4.636, 12.297], [1.488, 8.949, 7.259], [6.074, 1.31, 10.236], [8.576, 0.774, 6.108], [6.12, 1.372, 5.426], [6.996, 5.216, 7.389], [7.029, 0.372, 6.362], [9.428, 6.827, 11.193], [2.605, 8.134, 6.373], [6.599, 0.377, 7.987], [6.583, 7.89, 5.916], [1.614, 2.158, 17.436], [2.831, 9.169, 19.274], [6.556, 5.589, 22.975], [1.637, 0.341, 21.169], [4.201, 3.62, 18.818], [2.748, 9.088, 21.451], [8.364, 3.838, 17.406], [9.413, 3.839, 20.971], [1.204, 4.507, 13.162], [0.995, 5.99, 16.807], [6.709, 9.583, 14.72], [9.767, 4.012, 18.831], [4.113, 2.091, 22.939], [1.883, 9.127, 17.33], [0.161, 0.337, 22.556], [4.167, 0.342, 20.975], [9.362, 2.09, 22.931], [2.75, 2.09, 21.46], [7.998, 5.588, 21.447], [9.36, 5.593, 22.927], [6.557, 9.084, 22.976], [2.959, 2.068, 19.302], [1.304, 2.089, 22.983], [5.412, 0.335, 22.56], [4.164, 3.838, 20.976], [0.231, 2.266, 19.003], [4.17, 0.751, 11.933], [6.883, 3.836, 21.168], [4.106, 7.34, 18.868], [5.411, 7.336, 22.554], [9.396, 0.22, 14.372], [5.411, 3.837, 22.561], [7.999, 2.088, 21.453], [7.893, 7.351, 17.202], [3.32, 5.418, 19.38], [1.634, 3.839, 21.17], [5.305, 6.249, 17.765], [5.299, 9.018, 18.541], [9.411, 7.337, 20.964], [6.884, 0.337, 21.166], [8.13, 5.665, 19.312], [4.81, 7.366, 15.239], [7.016, 2.17, 17.42], [0.159, 3.838, 22.559], [6.841, 7.771, 15.419], [2.748, 5.59, 21.453], [1.303, 5.591, 22.977], [9.415, 0.342, 20.968], [0.166, 7.997, 17.355], [4.162, 7.336, 20.969], [6.556, 2.085, 22.98], [4.361, 0.181, 18.902], [8.134, 2.029, 19.285], [0.724, 4.04, 17.309], [9.507, 0.564, 18.811], [5.541, 1.792, 18.79], [2.768, 2.461, 13.245], [0.764, 0.138, 17.962], [3.327, 0.478, 17.113], [0.159, 7.338, 22.551], [8.594, 9.261, 19.274], [1.63, 7.339, 21.159], [4.114, 9.086, 22.926], [7.998, 9.087, 21.445], [7.109, 5.451, 17.516], [8.742, 1.055, 16.888], [6.882, 7.338, 21.158], [1.305, 9.085, 22.976], [9.255, 7.449, 18.725], [9.363, 9.089, 22.921], [4.112, 5.591, 22.931], [0.092, 5.884, 18.748], [6.84, 5.539, 15.513], [9.951, 6.384, 9.684], [8.782, 2.84, 14.845], [9.618, 0.386, 9.806], [6.026, 0.455, 14.432], [3.801, 7.85, 11.837], [5.86, 1.252, 16.009], [4.356, 0.809, 15.947], [2.472, 8.84, 15.463], [4.464, 5.025, 15.769], [8.354, 9.473, 13.043], [8.585, 4.949, 14.137], [3.014, 7.6, 13.204], [7.917, 7.539, 11.132], [2.588, 7.207, 17.61], [0.912, 6.543, 13.356], [0.586, 1.728, 15.812], [5.789, 3.849, 17.444]]}, "structure_after_r2SCAN": {"cell_angstrom": [10.5, 10.5, 28.0], "elements": "O O Si O O O O Si Si O O Si O O O Si O O Si Si Si O O Si O O O Si O O Si Si O O O O O Si Si O O O Si Si O O Si O O Si O O O O O O O O O Si O Si Si O O O O Si Si O O Si Hf O O O Hf Hf O O O Hf O Hf O Hf Hf O O Hf Hf O O O O Hf O O O O Hf Hf O Hf Hf O O O O O O O O O Hf Hf Hf Hf O O O O O Hf O O Hf O O O O Hf O O O Hf Hf O O O Hf O O O O O O Be Be Be O Be O Y Y Y O O O Y O O", "tags": "100010111010110001101101111100110011101101010001000101011110010100001000112212121111212222222122211212122112112211121222122111111112122211221221111111111111111111", "positions_angstrom": [[1.852, 0.333, 10.44], [0.514, 7.755, 7.815], [7.578, 5.099, 5.854], [5.448, 2.96, 7.208], [0.527, 2.205, 11.956], [6.96, 9.418, 5.636], [6.156, 6.324, 9.695], [1.592, 3.372, 12.366], [2.922, 9.691, 9.859], [1.35, 4.02, 5.269], [1.802, 0.168, 12.968], [0.034, 3.964, 6.254], [9.854, 0.117, 11.251], [2.428, 6.52, 15.203], [3.249, 5.728, 5.5], [6.077, 6.374, 8.107], [7.47, 6.648, 5.28], [9.39, 5.744, 12.182], [0.875, 0.642, 11.689], [3.808, 7.034, 6.264], [5.567, 1.72, 11.7], [5.43, 3.317, 11.82], [5.039, 7.69, 5.435], [9.404, 1.829, 15.251], [10.42, 8.007, 11.789], [5.385, 8.032, 11.727], [6.53, 1.095, 12.853], [3.021, 4.907, 10.106], [6.71, 7.757, 7.54], [0.316, 5.029, 7.445], [5.26, 0.663, 8.971], [3.165, 1.057, 13.163], [4.504, 6.445, 7.638], [2.979, 3.756, 7.341], [8.019, 7.818, 13.882], [2.85, 8.353, 10.684], [10.194, 6.317, 15.145], [4.164, 3.02, 8.165], [6.446, 7.008, 11.141], [4.549, 4.779, 13.746], [4.05, 3.232, 5.017], [2.014, 5.861, 9.231], [5.555, 2.891, 5.602], [3.198, 7.941, 14.692], [9.461, 0.794, 8.448], [3.743, 1.508, 8.573], [9.966, 0.881, 6.918], [4.553, 9.88, 9.6], [0.534, 10.145, 6.606], [2.902, 4.169, 5.749], [2.411, 9.718, 8.345], [2.131, 3.818, 10.894], [6.595, 4.036, 5.089], [4.239, 4.076, 9.384], [0.008, 2.388, 6.641], [6.464, 5.686, 12.166], [3.918, 5.614, 11.318], [3.157, 3.879, 16.938], [4.164, 0.67, 14.384], [0.559, 6.25, 8.456], [9.084, 4.483, 5.688], [5.056, 4.818, 12.251], [1.488, 8.949, 7.259], [6.048, 1.441, 10.174], [8.576, 0.774, 6.108], [6.12, 1.372, 5.426], [6.996, 5.216, 7.389], [7.029, 0.372, 6.362], [9.433, 6.948, 11.088], [2.605, 8.134, 6.373], [6.599, 0.377, 7.987], [6.583, 7.89, 5.916], [1.515, 2.575, 17.296], [2.734, 9.605, 19.136], [6.486, 6.026, 22.836], [1.567, 0.778, 21.03], [4.114, 4.045, 18.682], [2.678, 9.525, 21.312], [8.292, 4.253, 17.264], [9.344, 4.277, 20.832], [1.084, 4.596, 13.21], [0.909, 6.397, 16.687], [6.668, 9.944, 14.728], [9.682, 4.418, 18.698], [4.044, 2.528, 22.8], [1.79, 9.545, 17.177], [0.092, 0.775, 22.417], [4.097, 0.779, 20.836], [9.293, 2.528, 22.792], [2.681, 2.528, 21.321], [7.928, 6.026, 21.308], [9.291, 6.031, 22.788], [6.488, 9.521, 22.837], [2.88, 2.494, 19.17], [1.235, 2.526, 22.844], [5.343, 0.773, 22.421], [4.095, 4.275, 20.837], [0.15, 2.674, 18.872], [4.123, 0.972, 11.857], [6.814, 4.274, 21.029], [4.015, 7.763, 18.73], [5.342, 7.773, 22.414], [9.337, 0.553, 14.28], [5.342, 4.274, 22.422], [7.93, 2.525, 21.314], [7.831, 7.726, 17.061], [3.205, 5.844, 19.248], [1.565, 4.276, 21.031], [5.229, 6.639, 17.692], [5.195, 9.447, 18.407], [9.342, 7.775, 20.825], [6.814, 0.775, 21.027], [8.047, 6.087, 19.191], [4.726, 7.726, 15.168], [6.942, 2.575, 17.275], [0.09, 4.276, 22.42], [6.77, 8.102, 15.288], [2.678, 6.028, 21.314], [1.234, 6.029, 22.838], [9.346, 0.78, 20.829], [0.084, 8.409, 17.23], [4.092, 7.774, 20.83], [6.487, 2.522, 22.84], [4.264, 0.613, 18.756], [8.065, 2.467, 19.147], [0.648, 4.452, 17.204], [9.427, 0.977, 18.681], [5.464, 2.199, 18.655], [2.72, 2.604, 13.287], [0.674, 0.553, 17.831], [3.226, 0.885, 16.96], [0.089, 7.776, 22.412], [8.514, 9.677, 19.15], [1.561, 7.776, 21.02], [4.044, 9.524, 22.787], [7.928, 9.525, 21.306], [7.028, 5.848, 17.416], [8.638, 1.404, 16.778], [6.812, 7.775, 21.019], [1.236, 9.523, 22.837], [9.172, 7.872, 18.581], [9.294, 9.527, 22.782], [4.043, 6.029, 22.792], [-0.008, 6.296, 18.618], [6.741, 5.907, 15.417], [9.909, 6.358, 9.626], [8.574, 3.136, 14.775], [9.64, 0.408, 9.802], [5.936, 0.76, 14.367], [3.827, 7.933, 11.764], [5.764, 1.659, 15.891], [4.291, 1.163, 15.829], [2.36, 9.166, 15.318], [4.408, 5.372, 15.659], [8.223, 9.852, 12.981], [8.469, 5.244, 14.047], [3.001, 7.792, 13.116], [7.938, 7.679, 11.016], [2.51, 7.646, 17.473], [0.912, 6.676, 13.224], [0.448, 2.147, 15.7], [5.715, 4.251, 17.34]]}, "run_times": ["melt and quench of 2 cells with the learned potential PET-MAD, 64 runs (162 atoms): 2,547 to 5,842 s each on 4 vCPUs (AMD EPYC, Intel Xeon).", "r²SCAN relaxation, 128 runs (162 atoms): 96 to 943 s each on 16 vCPUs (AMD EPYC, Intel Xeon).", "HSE06 single point, 4 runs (162 atoms): 410 to 901 s each on 16 vCPUs (AMD EPYC, Intel Xeon)."]}